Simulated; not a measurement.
{"formula": "Sr3CoO5", "space_group": "I4/mcm", "property": "refractive index and optical absorption", "method": {"name": "r²SCAN+U by independent particles, moved to HSE06's gap, without excitons, local fields, phonons or spin–orbit coupling", "program": "dft", "known_error": "We have no test on magnets, and in our tests on 54 other crystals with direct gaps over 1.2 eV, it missed the refractive index measured below the gap by 3% on average."}, "notes": ["The onsets share the error of HSE06's gap. In our tests on 44 magnetic insulators of 3d metals, HSE06 missed the measured gap, mostly an edge of absorption, by 0.7 eV on average, and was usually too wide.", "The remaining notes are on the crystal's structure and ground state.", "In our tests on oxides, the gap in r²SCAN with a U missed measured ones by 0.5 eV on average, and was about as often too wide as too narrow.", "r²SCAN+U can choose the wrong magnetic order, or give one to a crystal that really has none."], "caution": "Some of these results are doubtful; see the notes after them.", "values": {"refractive_index_at_long_wavelengths": 2.12, "electronic_permittivity": 4.5, "refractive_index_at_589_nm": 2.87, "refractive_index_at_589_nm_by_polarisation": {"across c": 2.5, "along c": 3.48}, "birefringence_at_long_wavelengths": 0.127, "birefringence_at_589_nm": 0.977, "abbe_number": null, "onset_of_direct_absorption_at_1_per_μm_eV": 2.09, "onset_above_band_gap_eV": 0.03, "onset_of_direct_absorption_at_10_per_μm_eV": 2.15, "direct_absorption_at_589_nm_per_μm": 2.4, "efficiency_of_an_ideal_solar_cell_0.5_μm_thick_by_direct_absorption_percent": 20.7}, "structure": {"cell": {"a": 6.858, "c": 11.219}, "sites": [["Sr", "4a", 0, 0, 0.25], ["Sr", "8h", 0.1745, 0.6745, 0], ["Co", "4b", 0, 0.5, 0.25], ["O", "4c", 0, 0, 0], ["O", "16l", 0.1441, 0.6441, 0.3486]], "relaxed_in": "r²SCAN+U (U = 2.3 eV on Co)", "starting_structure": "a guess, made by putting other elements into a known structure and scaling its cell"}, "ground_state": {"method": "r²SCAN+U", "program": "dft", "energy_above_hull_meV_per_atom": 19, "magnetic_order": "antiferromagnetic"}, "notes_on_the_results": {"notes": ["Every transition is moved up by 1.12 eV, which makes the least direct gap 2.08 eV, as in HSE06. That is also its band gap, to within 0.02 eV.", "The transition across r²SCAN+U's least direct gap is forbidden or nearly so: its Kane energy 2|p|²/m is under 0.01 eV. No transition at that point up to 3.0 eV higher has a mean Kane energy of 1 eV. But absorption is strong just above that gap, so the transition across the least direct gap doesn't describe the edge.", "The polarisations' onsets lie close together: their spread, from where one reaches 1 per μm to where all do, is 0.03 eV.", "Up to 9 eV, the mean ε₂, smoothed, has 6 peaks, of which the lowest in energy and the most prominent are 3.4 at 2.3 eV, 3.0 at 3.6 eV, 2.4 at 4.9 eV and 3.2 at 7.1 eV.", "Light of 589 nm lies above the direct gap, so the index there is the real part of a complex one, which we haven't tested and which can change fast with the wavelength. The mean index doesn't rise from 656 nm to 486, where it is 2.40 and 1.99, so it has no Abbe number.", "Sunlight (AM1.5G) offers 13.3 mA/cm² above the band gap of 2.06 eV, of which a film 500 nm thick on a mirror, with no reflection at its front, absorbs 12.8. With only the radiative loss of a perfect absorber with that gap, a film's efficiency would be 20.7%. That is as uncertain as the absorption near the edge.", "The shift exceeds the gap that it corrects, so the strength of the absorption near the edge is uncertain. Where that absorption is strong, the index is uncertain too, even at long wavelengths. In a magnet one shift for all transitions is crude, and those within an ion's own shell, which colour many such crystals, are missing."]}, "run_times": {"this_property": ["HSE06 single point with band energies (36 atoms, 18 k-points, bands at 5 k-points, spin-polarised): 58 s on 32 vCPUs (AMD EPYC).", "r²SCAN+U single point with independent-particle optics, 2 runs (36 atoms, 72 k-points, spin-polarised): 38 s (1 k-point for the optics, 127 empty bands) and 23 min (191 empty bands) on 16 vCPUs (AMD EPYC).", "Together these used 6.8 vCPU-hours."]}}